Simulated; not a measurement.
{"formula": "In2(TeO3)3", "space_group": "Pnma", "property": "orbital make-up of the electronic states", "method": {"name": "r²SCAN, with Löwdin's projections of the states", "program": "our DFT code", "known_error": "In our tests on 61 crystals, our DFT code and VASP agreed within 0.05 eV on a centre and 1 point on a share nine times in ten, but another choice of orbitals often changes a share by 10 to 60% of itself, and typically moves a centre by 0.1 eV, or by 0.3 for an early metal's d and 0.7 for a metal's p."}, "notes": ["Our DFT code projects the states on free atoms' orbitals, made orthogonal by Löwdin's method, and our own script averages over energy, so counts and shares are approximate.", "A shell's centre is the mean energy of the middle 80% of its filled states, over all its element's atoms, and its marks are the means around their 10% and 90% points. Its count includes its share of the bonds, so a formally empty shell has one too.", "What a shell has below the lowest energy that is counted, as in the 2s bands of N, O and F, is left out, so its count can be short.", "Energies are from the valence-band top, and states are counted down to −12 eV, or −17 for In 5s and Te 5s. A shell may have gaps between its marks, so its centre is a mean and needn't be a level. Weight in a distant band can pull a mark far out, and the centre too.", "The shares of the highest filled and the lowest empty state are means over any states that are degenerate with them. Those within 0.3 eV can differ, since a flatter band nearby can outweigh that state.", "The rest of the states lies in shells that aren't named, such as most elements' outer s, or in no orbital, as between the atoms.", "These states are calculated without spin–orbit coupling, which would split In 5p and Te 5p.", "The remaining notes are on the crystal's structure and ground state.", "The gap in r²SCAN is typically 20 to 30% too narrow, by our tests."], "structure": {"cell": {"a": 8.151, "b": 18.334, "c": 5.483}, "sites": [["In", "8d", 0.1872, 0.0632, 0.2065], ["Te", "4c", 0.1535, 0.25, 0.272], ["Te", "8d", 0.1354, 0.6303, 0.1854], ["O", "4c", 0.3552, 0.25, 0.4461], ["O", "8d", 0.065, 0.572, 0.9087], ["O", "8d", 0.1534, 0.1242, 0.5417], ["O", "8d", 0.1772, 0.5414, 0.3757], ["O", "8d", 0.2087, 0.1734, 0.0513]], "relaxed_in": "r²SCAN", "starting_structure": "a calculated one from the Materials Project"}, "values": {"filled_shells": {"In 5s": {"electrons_per_atom": 0.6, "centre_eV": -5.55, "lower_mark_eV": -7.6, "upper_mark_eV": -3.4}, "In 5p": {"electrons_per_atom": 0.7, "centre_eV": -3.98, "lower_mark_eV": -5.8, "upper_mark_eV": -2.1}, "Te 5s": {"electrons_per_atom": 1.4, "centre_eV": -8.25, "lower_mark_eV": -10.4, "upper_mark_eV": -0.8}, "Te 5p": {"electrons_per_atom": 1.9, "centre_eV": -4.36, "lower_mark_eV": -6.0, "upper_mark_eV": -1.2}, "O 2p": {"electrons_per_atom": 5.0, "centre_eV": -2.9, "lower_mark_eV": -6.0, "upper_mark_eV": -1.0}}, "shares_within_0.3_eV_of_the_valence_band_top_percent": {"O 2p": 69, "Te 5s": 14, "Te 5p": 13, "In 5p": 1, "the rest": 3}, "shares_within_0.3_eV_of_the_conduction_band_bottom_percent": {"Te 5p": 40, "In 5s": 20, "O 2p": 19, "In 5p": 4, "the rest": 17}, "shares_of_the_highest_filled_state_percent": {"O 2p": 66, "Te 5p": 16, "Te 5s": 14, "the rest": 4}, "shares_of_the_lowest_empty_state_percent": {"Te 5p": 42, "In 5s": 19, "O 2p": 17, "In 5p": 4, "the rest": 17}}, "ground_state": {"method": "r²SCAN", "program": "our DFT code", "energy_above_hull_meV_per_atom": 0, "magnetic_order": "none"}, "run_times": {"this_property": ["Our DFT code, r²SCAN single point with density of states (56 atoms, 45 k-points, 210-point k-mesh for the density of states): 2.1 min on 16 vCPUs (AMD EPYC)."]}}